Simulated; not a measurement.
{"formula": "GaMoO4", "space_group": "I4_1md", "property": "surface energy and band edges", "of": {"face": "(3 1 0)", "terminations": ["half a plane of O, with 2 O at 0.19 Å and GaMo at 0.39 Å beneath it as cut", "half a plane of O, with GaMo at 0.60 Å beneath it as cut"]}, "method": {"name": "r²SCAN+U (U = 2.7 eV on Mo) on a slab", "program": "dft"}, "notes": ["Those differ slightly, which adds to the error of any difference between the runs, and can by itself fail a check.", "The cut leaves half of one plane on each side, and a face that ends in a whole plane can have very different values.", "The cut breaks 9.6 Ga–O (1.96 to 1.98 Å) and 8.0 Mo–O (1.89 to 2.19 Å) bonds per nm², for the two new faces together.", "The slab's two sides differ, so its energy and stress are their means, and any pair of numbers is in the order of the terminations.", "In the slab, the orbitals that have a U started from the crystal's own filling. The free atoms were slightly shaken. The outer ions' other fillings weren't searched, and one may lie lower.", "The slab is bare and stoichiometric. A learned potential (PET-OMat) chose its cut and starting positions, from which r²SCAN+U relaxed it, with its middle held.", "The remaining notes are on the crystal's structure and ground state.", "The gap in r²SCAN+U may be too narrow, but a U on Mo or W can also open a gap in a crystal that is really a metal.", "r²SCAN+U can choose the wrong magnetic order, or give one to a crystal that really has none.", "A U can give moments to a compound with one d electron that really has none, as it does the metal SrVO₃, and VO₂, whose ions really pair."], "caution": "Some of these results are doubtful; see the notes after them.", "values": {"mean_surface_energy_J_per_m2": null, "ionisation_energy_eV": null, "electron_affinity_eV": null}, "structure": {"cell": {"a": 6.411, "c": 6.196}, "sites": [["Ga", "4a", 0, 0, 0], ["Mo", "4a", 0, 0, 0.4819], ["O", "8b", 0, 0.1938, 0.2479], ["O", "8b", 0, 0.206, 0.7631]], "relaxed_in": "r²SCAN+U (U = 2.7 eV on Mo)", "starting_structure": "a calculated one from the Alexandria database", "slab": {"atoms": 72, "thickness_A": 12.2, "surface_cell": {"a": 6.2, "b": 10.6, "gamma": 107.0}}}, "ground_state": {"method": "r²SCAN+U", "program": "dft", "energy_above_hull_meV_per_atom": 20, "magnetic_order": "antiferromagnetic"}, "notes_on_the_results": {"notes": ["The slab, or the cell that it's set against, may not have kept the crystal's state of spins and orbitals. So its figures are unreliable, and none is given as a value."], "on_the_method": {"known_error": "None applies, since it gives no value."}}, "run_times": {"this_property": ["The learned potential PET-OMat, first guess at the structure, which DFT may not use (12 atoms): 10 s on 4 vCPUs (Intel Xeon).", "The learned potential PET-OMat, screening and relaxations of candidate slabs, 3 runs (at most 96 atoms): from 67 s (1 face) to 7.0 min (13 faces) on 16 vCPUs, summing to 10 min.", "r²SCAN+U relaxation in a fixed cell, 12 runs (spin-polarised): from 16 s (12 atoms, 96 k-points, 5 steps) to 4.2 min (108 atoms, 6 k-points, cell with vacuum, 9 steps) on 16 vCPUs (AMD EPYC), summing to 22 min.", "r²SCAN+U single point, 3 runs (12 atoms, spin-polarised): from 16 s (128 k-points) to 23 s (96 k-points) on 4 vCPUs (AMD EPYC), summing to 60 s.", "r²SCAN+U single point, 15 runs (spin-polarised, cell with vacuum): from 19 s (36 atoms, 9 k-points) to 8.2 min (108 atoms, 8 k-points) on 16 vCPUs (AMD EPYC), summing to 24 min.", "r²SCAN+U single point with band energies, 4 runs (spin-polarised, cell with vacuum): from 2.1 min (60 atoms, 16 k-points, bands at 38 k-points) to 3.7 min (108 atoms, 8 k-points, bands at 17 k-points) on 16 vCPUs (AMD EPYC), summing to 11 min.", "r²SCAN+U single point with band energies (12 atoms, 4×4×4 k-mesh, bands at 1 k-point, spin-polarised): 12 s on 4 vCPUs (AMD EPYC).", "HSE06 single point with band energies (12 atoms, 4×4×4 k-mesh, bands at 1 k-point, spin-polarised): 36 s on 16 vCPUs (Intel Xeon).", "PBEsol+U single point, 2 runs (12 atoms, 3×3×3 k-mesh, spin-polarised): 5 to 6 s each on 4 vCPUs.", "PBEsol+U search for the lowest filling of the orbitals (12 atoms, 3×3×3 k-mesh, spin-polarised, light settings): 9 s on 4 vCPUs (AMD EPYC 9R45).", "HSE06 single point with band energies (12 atoms, 4×4×4 k-mesh, bands at 2 k-points, spin-polarised): 71 s on 16 vCPUs (Intel Xeon 6975P-C).", "HSE06 single point, 3 runs (spin-polarised, cell with vacuum): from 15 min to 38 min (both of those: 36 atoms, 9 k-points) on 16 vCPUs (AMD EPYC), summing to 77 min.", "HSE06 single point, unfinished (72 atoms, 4 k-points, spin-polarised, cell with vacuum): 5.0 h on 16 vCPUs (AMD EPYC).", "Together these used 119 vCPU-hours.", "These runs were for 5 cuts of its faces together."]}}